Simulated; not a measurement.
{"formula": "Bi2CuMnSe5", "space_group": "Cmc2_1", "property": "orbital make-up of the electronic states", "method": {"name": "r²SCAN+rVV10, with Löwdin's projections of the states", "program": "our DFT code", "known_error": "In our tests on 61 crystals, our DFT code and VASP agreed within 0.05 eV on a centre and 1 point on a share nine times in ten, but another choice of orbitals often changes a share by 10 to 60% of itself, and typically moves a centre by 0.1 eV, or by 0.3 for an early metal's d and 0.7 for a metal's p."}, "notes": ["Our DFT code projects the states on free atoms' orbitals, made orthogonal by Löwdin's method, and our own script averages over energy, so counts and shares are approximate.", "A shell's centre is the mean energy of the middle 80% of its filled states, over all its element's atoms, and its marks are the means around their 10% and 90% points. Its count includes its share of the bonds, so a formally empty shell has one too.", "Energies are from the Fermi level, and states are counted down to −12 eV, or −17 for Bi 6s, Bi 6p and Se 4p. A shell may have gaps between its marks, so its centre is a mean and needn't be a level. Weight in a distant band can pull a mark far out, and the centre too.", "Densities of states are of both spins, and are converged to about 5%, except beside narrow peaks and in dips. Those at the Fermi level are averaged over about 0.1 eV, so beside a steep edge they take in its tail.", "The rest of the states lies in shells that aren't named, such as most elements' outer s, or in no orbital, as between the atoms. Most metals' empty p shells aren't projected on, so their neighbours' counts and shares take in part of that weight.", "These states are calculated without spin–orbit coupling, which would split Bi 6p and Se 4p.", "The remaining notes are on the crystal's structure and ground state.", "Without a U, r²SCAN+rVV10 can turn an insulating sulfide or selenide with moments into a metal, as r²SCAN did GaV₄S₈ in our tests, though most such metals had no gap in HSE06 either.", "r²SCAN+rVV10 can give a metal moments that are too large, or that the real one lacks, and can choose the wrong order."], "structure": {"cell": {"a": 3.949, "b": 17.883, "c": 12.125}, "sites": [["Bi", "4a", 0, 0.1004, 0], ["Bi", "4a", 0, 0.1354, 0.3954], ["Cu", "4a", 0, 0.4179, 0.1873], ["Mn", "4a", 0, 0.1996, 0.7298], ["Se", "4a", 0, 0.0496, 0.7842], ["Se", "4a", 0, 0.2907, 0.3791], ["Se", "4a", 0, 0.3006, 0.0883], ["Se", "4a", 0, 0.3486, 0.7344], ["Se", "4a", 0, 0.4913, 0.0206]], "relaxed_in": "r²SCAN+rVV10", "starting_structure": "a calculated one from the Alexandria database"}, "values": {"filled_shells": {"Bi 6s": {"electrons_per_atom": 1.9, "centre_eV": -10.83, "lower_mark_eV": -14.2, "upper_mark_eV": -5.2}, "Bi 6p": {"electrons_per_atom": 2.4, "centre_eV": null, "lower_mark_eV": null, "upper_mark_eV": -1.5}, "Cu 3d": {"electrons_per_atom": 9.6, "centre_eV": -2.44, "lower_mark_eV": -3.8, "upper_mark_eV": -1.0}, "Mn 3d": {"electrons_per_atom": 5.3, "centre_eV": -3.26, "lower_mark_eV": -4.5, "upper_mark_eV": -1.4}, "Se 4p": {"electrons_per_atom": 4.6, "centre_eV": -2.95, "lower_mark_eV": -5.3, "upper_mark_eV": -0.8}}, "states_at_the_fermi_level_per_eV_per_atom": 0.34, "mean_states_per_eV_per_atom_in_ranges_from_the_fermi_level": {"−1.5 to 0 eV": 0.63, "−0.3 to 0 eV": 0.41, "0 to 0.3 eV": 0.3, "0 to 1.5 eV": 0.16}, "shares_at_the_fermi_level_percent": {"Se 4p": 66, "Cu 3d": 15, "Mn 3d": 12, "Bi 6p": 3, "Bi 6s": 1, "the rest": 4}, "states_at_the_fermi_level_per_eV_per_atom_of_its_element": {"Bi 6s": 0.009, "Bi 6p": 0.048, "Cu 3d": 0.46, "Mn 3d": 0.38, "Se 4p": 0.41}}, "ground_state": {"method": "r²SCAN+rVV10", "program": "our DFT code", "energy_above_hull_meV_per_atom": 65, "magnetic_order": "ferromagnetic"}, "notes_on_the_results": {"notes": ["Part of Bi 6p lies far down, among the s bands, which pull its lower mark down to −11.1 eV, and can pull its centre too, which comes out at −4.18 eV, so neither is given as a value.", "Within 1.5 eV of the Fermi level the density of states, per eV and atom and averaged over about 0.1 eV, is highest (1.05) at the lower end of that range. Unaveraged, it is under 0.002, as in a gap or a very light band, from about +0.47 to +0.92 eV."]}, "run_times": {"this_property": ["Our DFT code, r²SCAN+rVV10 single point with density of states (18 atoms, 243 k-points, 1,734-point k-mesh for the density of states, spin-polarised): 9.4 min on 16 vCPUs (AMD EPYC)."]}}